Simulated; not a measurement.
{"formula": "BaNi2Sn2", "space_group": "C2/m", "property": "Bader charges", "method": {"name": "r²SCAN, with Bader's analysis of the density", "program": "our DFT code", "known_error": "In our tests on over 100 crystals, our DFT code's and VASP's mean charges of an element differed by 0.01 e in the median, and by about 0.3 e at most, in perchlorates, where our DFT code's match a calculation with all the electrons."}, "notes": ["A Bader charge is not an oxidation state: in a salt it's usually smaller, and in an alloy it also counts how the atoms share the space.", "Our own script averages the atoms' charges, and gives any maximum of the density on a bond between two like atoms of a non-metal or metalloid to those atoms.", "Electrons between the atoms, as in an electride, count as an atom's unless the density has a maximum there.", "The values leave out spin–orbit coupling."], "values": {"mean_charges_e": {"Ba": 1.27, "Ni": -0.48, "Sn": -0.15}, "mean_basin_volumes_Å3": {"Ba": 27.3, "Ni": 16.9, "Sn": 27.7}}, "structure": {"cell": {"a": 11.752, "b": 4.399, "c": 4.729, "beta": 107.39}, "sites": [["Ba", "2a", 0, 0, 0], ["Ni", "4i", 0.2507, 0, 0.8408], ["Sn", "4i", 0.3371, 0, 0.3963]], "relaxed_in": "r²SCAN", "starting_structure": "a calculated one, made by putting other elements into a structure from the Materials Project or the Crystallography Open Database and relaxing it with the learned potential PET-OMat"}, "ground_state": {"method": "r²SCAN", "program": "our DFT code", "energy_above_hull_meV_per_atom": 30, "magnetic_order": "none"}, "run_times": {"this_property": ["Our DFT code, r²SCAN single point with Bader charges (5 atoms, 864 k-points): 36 s on 4 vCPUs (AMD EPYC)."]}}